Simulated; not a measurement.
{"formula": "Ga2GeO4", "space_group": "Ama2", "property": "Seebeck coefficient against doping and temperature", "of": {"carriers": "holes"}, "method": {"name": "Boltzmann equation at a constant relaxation time, on r²SCAN's bands with spin–orbit coupling", "program": "The DFT code and BoltzTraP2 26.3.1", "known_error": "In our only tests with gaps over 1 eV in r²SCAN, on three oxides and TiCoSb, whose gaps reach 2.2 eV, it fell short of all 14 measured coefficients, typically by a third. Our checks add no k-points between the lines that a note describes, so a value can occasionally be off by several times what they show, above all where many bands cross near an edge, as in a supercell."}, "notes": ["Each mass is that of one parabolic band with as many holes and the same conductivity or Seebeck coefficient.", "The values without an axis are for grains of all orientations side by side.", "While one sign of carrier conducts, the coefficient depends on how the relaxation time changes with energy, and not on its length. The second set of values has scattering in proportion to the density of states, which in doped crystals missed measurements by more, nearly always falling short, and sometimes had the wrong sign.", "Doping only moves the Fermi level in the static crystal's bands, which is crude at 10²¹ per cm³. Phonon drag and polarons are left out, and whether the crystal can be so doped or so heated isn't calculated.", "The remaining notes are on the crystal's structure and ground state.", "The gap in r²SCAN is typically 20 to 30% too narrow, by our tests."], "caution": "Some of these results are doubtful; see the notes after them.", "structure": {"cell": {"a": 8.284, "b": 9.78, "c": 5.077}, "sites": [["Ga", "8c", 0.0505, 0.1667, 0], ["Ge", "4b", 0.25, 0.0807, 0.4879], ["O", "4a", 0, 0, 0.1148], ["O", "4b", 0.25, 0.1902, 0.1768], ["O", "8c", 0.0786, 0.1971, 0.6438]], "relaxed_in": "r²SCAN", "starting_structure": "a guess, made by putting other elements into another crystal's structure, and relaxing or resizing it with learned potentials"}, "values": {"net_doping_per_cm3": [1e+18, 1e+19, 1e+20, 1e+21], "seebeck_coefficient_microvolt_per_K": {"300 K": [705, 506, 311, 130], "600 K": [776, 577, 379, 184], "900 K": [814, 615, 417, 220]}, "seebeck_coefficient_with_scattering_by_density_of_states_microvolt_per_K": {"300 K": [635, 437, 243, 79], "600 K": [738, 540, 343, 158], "900 K": [809, 611, 413, 226]}, "seebeck_coefficient_by_axis_microvolt_per_K": {"a": {"300 K": [720, 521, 326, 158], "600 K": [833, 635, 438, 248], "900 K": [879, 680, 482, 286]}, "b": {"300 K": [698, 500, 304, 121], "600 K": [762, 563, 365, 167], "900 K": [795, 596, 398, 199]}, "c": {"300 K": [707, 509, 313, 130], "600 K": [765, 566, 368, 168], "900 K": [791, 593, 394, 193]}}, "conductivity_over_relaxation_time_1e18_per_ohm_m_s": {"300 K": [0.0092, 0.092, 0.9, 7.5], "600 K": [0.0059, 0.059, 0.58, 5.2], "900 K": [0.0044, 0.044, 0.44, 4.0]}, "conductivity_over_relaxation_time_by_axis_1e18_per_ohm_m_s": {"a": {"300 K": [0.0037, 0.037, 0.36, 3.1], "600 K": [0.0032, 0.032, 0.31, 3.1], "900 K": [0.0032, 0.032, 0.32, 3.2]}, "b": {"300 K": [0.013, 0.13, 1.2, 10], "600 K": [0.0075, 0.075, 0.74, 6.4], "900 K": [0.0052, 0.052, 0.52, 4.6]}, "c": {"300 K": [0.011, 0.11, 1.1, 9.3], "600 K": [0.007, 0.07, 0.69, 6.0], "900 K": [0.0048, 0.048, 0.48, 4.3]}}, "fermi_level_below_the_valence_band_top_eV": {"300 K": [-0.15, -0.09, -0.03, 0.05], "600 K": [-0.36, -0.25, -0.12, 0.01], "900 K": [-0.6, -0.42, -0.24, -0.05]}, "conductivity_mass_in_electron_masses": {"300 K": [3.1, 3.1, 3.1, 3.8], "600 K": [4.8, 4.8, 4.8, 5.5], "900 K": [6.4, 6.4, 6.4, 7.0]}, "seebeck_mass_in_electron_masses": {"300 K": [5.1, 5.1, 5.2, 5.0], "600 K": [4.5, 4.4, 4.4, 4.2], "900 K": [4.0, 4.0, 4.0, 3.8]}, "highest_power_factor_over_relaxation_time_1e10_W_per_m_K2_s": {"300 K": 14, "600 K": 17, "900 K": 20}, "doping_at_that_power_factor_per_cm3": {"300 K": 6e+20, "600 K": 9e+20, "900 K": 1e+21}, "seebeck_coefficient_at_that_power_factor_microvolt_per_K": {"300 K": 170, "600 K": 190, "900 K": 220}, "gap_of_these_bands_eV": 3.85}, "ground_state": {"method": "r²SCAN", "program": "dft", "energy_above_hull_meV_per_atom": 124, "magnetic_order": "none"}, "notes_on_the_results": {"notes": ["The bands have a gap of 3.85 eV, against a gap of 3.86 eV without spin–orbit coupling.", "Within 0.3 eV of their top, the valence bands have maxima at the zone-boundary point k = (0, 0.5, 0.5) (2 valleys), at Γ (one valley, 0.02 eV lower) and at a point near k = (0.5, 0, 0.5) (2 valleys, in one spin–orbit branch, 0.18 eV lower). Here k is in the reciprocal axes of the conventional cell. Valleys with a barrier of under 15 meV between them count as one. Where the coupling parts the spins, a valley that is named for a point may lie beside it. Where two bands cross, the interpolation can make the crossing look like a valley.", "The sums count the calculated bands' states within 1.2 eV of the band edges, with BoltzTraP2's limit on the Fermi function's argument (fd._FD_XMAX) set to 60. For the second set, our script finds the mean squared velocity at each energy in bins of 0.005 meV, on up to eight randomly shifted k-meshes.", "BoltzTraP2 interpolated the bands from 621 k-points that symmetry leaves distinct, and misses further points near the edges by about 1 meV. The crystal's lattice planes lie up to 8.3 Å apart, so each k-point near a band edge was put on a line of 16 across the zone, at right angles to those planes. As a check, the sums were repeated with lines of half as many, and with a Fourier series that is smoother from one line to the next, each time with other random shifts. That changes the given tables of Seebeck coefficients and conductivities by 4% or less, with a coefficient's size taken as at least 86 μV/K and at most 500.", "The highest power factor is sought among the dopings of 10¹⁷ to 10²¹ per cm³ that give the coefficient the carriers' own sign, and leave the Fermi level within 0.5 eV of the gap. At 900 K it is still rising at one of those limits."]}, "run_times": {"this_property": ["r²SCAN+SOC single point with band energies, 3 runs (14 atoms, 48 k-points): from 16 s (bands at 21 k-points) to 68 s (bands at 188 k-points) on 16 vCPUs (AMD EPYC), summing to 1.8 min.", "r²SCAN+SOC single point with band energies, 2 runs (14 atoms, 48 k-points): 1.9 min (bands at 202 k-points) and 2.2 min (bands at 203 k-points) on 16 vCPUs (Intel Xeon).", "BoltzTraP2, band interpolation and Boltzmann transport, 3 runs (14 atoms, 14 bands): from 24 s (621 irreducible k-points) to 30 s (385 irreducible k-points) on 4 vCPUs (AMD EPYC), summing to 84 s.", "BoltzTraP2, band interpolation and search for valleys (14 atoms, 14 bands, 222 irreducible k-points): 3 s on 4 vCPUs (AMD EPYC).", "Together these used 1.7 vCPU-hours."]}}